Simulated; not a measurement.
{"formula": "La2Ga4Al3", "space_group": "Cmce", "property": "orbital make-up of the electronic states", "method": {"name": "r²SCAN, with Löwdin's projections of the states", "program": "our DFT code", "known_error": "In our tests on 61 crystals, our DFT code and VASP agreed within 0.05 eV on a centre and 1 point on a share nine times in ten, but another choice of orbitals often changes a share by 10 to 60% of itself, and typically moves a centre by 0.1 eV, or by 0.3 for an early metal's d and 0.7 for a metal's p."}, "notes": ["Our DFT code projects the states on free atoms' orbitals, made orthogonal by Löwdin's method, and our own script averages over energy, so counts and shares are approximate.", "A shell's centre is the mean energy of the middle 80% of its filled states, over all its element's atoms, and its marks are the means around their 10% and 90% points. Its count includes its share of the bonds, so a formally empty shell has one too.", "Energies are from the Fermi level, and states are counted down to −12 eV, or −17 for La 5d, Ga 4s, Ga 4p and Al 3p. A shell may have gaps between its marks, so its centre is a mean and needn't be a level. Weight in a distant band can pull a mark far out, and the centre too.", "Densities of states are of both spins, and are converged to about 5%, except beside narrow peaks and in dips. Those at the Fermi level are averaged over about 0.1 eV, so beside a steep edge they take in its tail.", "The rest of the states lies in shells that aren't named, such as most elements' outer s, or in no orbital, as between the atoms. Most metals' empty p shells aren't projected on, so their neighbours' counts and shares take in part of that weight.", "The d shell of La is wide enough to take in part of the neighbours' states, so its weight in the filled states and at the Fermi level can be too high.", "The f shell of La is empty in the free atom, so its count is mixed in from other states, and its weight in the filled states and at the Fermi level depends much on the projection."], "structure": {"cell": {"a": 5.931, "b": 15.744, "c": 8.009}, "sites": [["La", "8f", 0, 0.1137, 0.4125], ["Ga", "8e", 0.25, 0.4464, 0.25], ["Ga", "8f", 0, 0.1825, 0.0338], ["Al", "4a", 0, 0, 0], ["Al", "8e", 0.25, 0.2826, 0.25]], "relaxed_in": "r²SCAN", "starting_structure": "a calculated one from the Alexandria database"}, "values": {"filled_shells": {"La 5d": {"electrons_per_atom": 2.3, "centre_eV": -2.27, "lower_mark_eV": -6.7, "upper_mark_eV": -0.4}, "La 4f": {"electrons_per_atom": 0.2, "centre_eV": -1.48, "lower_mark_eV": -4.6, "upper_mark_eV": -0.2}, "Ga 4s": {"electrons_per_atom": 1.1, "centre_eV": -6.11, "lower_mark_eV": -8.9, "upper_mark_eV": -2.0}, "Ga 4p": {"electrons_per_atom": 2.0, "centre_eV": -2.77, "lower_mark_eV": -7.3, "upper_mark_eV": -0.5}, "Al 3p": {"electrons_per_atom": 2.0, "centre_eV": -3.48, "lower_mark_eV": -7.9, "upper_mark_eV": -0.8}}, "states_at_the_fermi_level_per_eV_per_atom": 0.37, "mean_states_per_eV_per_atom_in_ranges_from_the_fermi_level": {"−1.5 to 0 eV": 0.52, "−0.3 to 0 eV": 0.42, "0 to 0.3 eV": 0.33, "0 to 1.5 eV": 0.41}, "shares_at_the_fermi_level_percent": {"Ga 4p": 38, "La 5d": 28, "Al 3p": 14, "Ga 4s": 7, "La 4f": 6, "the rest": 7}, "states_at_the_fermi_level_per_eV_per_atom_of_its_element": {"La 5d": 0.46, "La 4f": 0.11, "Ga 4s": 0.056, "Ga 4p": 0.32, "Al 3p": 0.16}}, "ground_state": {"method": "r²SCAN", "program": "our DFT code", "energy_above_hull_meV_per_atom": 88, "magnetic_order": "none"}, "notes_on_the_results": {"notes": ["Within 1.5 eV of the Fermi level the density of states, per eV and atom and averaged over about 0.1 eV, is highest (0.63) at −1.05 eV. Within 1.5 eV of the Fermi level it is lowest (0.28) at +0.80 eV."]}, "run_times": {"this_property": ["Our DFT code, r²SCAN single point with density of states (18 atoms, 245 k-points, 1,152-point k-mesh for the density of states): 83 s on 16 vCPUs (Intel Xeon)."]}}